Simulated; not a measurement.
{"formula": "Li2PdRhF8", "space_group": "Cmmm", "property": "magnetic ground state among collinear orders", "method": {"name": "r²SCAN", "program": "dft", "known_error": "On insulators without a U in our tests, it told rightly whether a magnet has a net moment or is an antiferromagnet in 124 of 135, missed measured ordered moments by 0.4 μB on average, and gave an order to 9 of 22 that really have none. Its competing phases and elements may have used any of our builds. Put on one zero, their energies agreed within 0.13 meV per atom in nine of ten, but about one magnetic run in fifty ended in another state."}, "notes": ["The moments are spins alone, and a site's is that within a sphere whose radius is about 0.4 of its atom's shortest bond.", "A label such as F3 counts that element's sites, in the structure's order."], "caution": "Some of these results are doubtful; see the notes after them.", "structure": {"cell": {"a": 6.417, "b": 6.657, "c": 6.343}, "sites": [["Li", "4k", 0, 0, 0.2624], ["Pd", "2b", 0.5, 0, 0], ["Rh", "2c", 0.5, 0, 0.5], ["F", "4g", 0.1983, 0, 0], ["F", "4h", 0.1949, 0, 0.5], ["F", "8n", 0, 0.3069, 0.2628]], "relaxed_in": "r²SCAN", "starting_structure": "a calculated one from the Alexandria database"}, "values": {"magnetic_order": "ferromagnetic", "kind_of_order_is_decided_in_this_method": false, "net_moment_μB_per_formula_unit": 1.0, "magnetisation_T": 0.086, "site_moments_μB": {"Pd": 0.67, "F3": 0.06}, "list_of_orders": [{"order": "spins opposed in none of the Pd–Pd pairs at 4.62 Å and all at 6.34 Å", "energy_meV_per_magnetic_atom": -0.3}, {"order": "spins opposed in all of the Pd–Pd pairs at 4.62 Å and all at 6.34 Å", "energy_meV_per_magnetic_atom": -0.3}, {"order": "spins opposed in half of the Pd–Pd pairs at 4.62 Å and all at 6.34 Å", "energy_meV_per_magnetic_atom": -0.1}, {"order": "spins opposed in all of the Pd–Pd pairs at 4.62 Å and none at 6.34 Å", "energy_meV_per_magnetic_atom": 0.0}, {"order": "parallel spins", "energy_meV_per_magnetic_atom": 0}]}, "ground_state": {"method": "r²SCAN", "program": "dft", "energy_above_hull_meV_per_atom": 16}, "notes_on_the_results": {"notes": ["By their coarse meshes of k-points, the list's energies can be several meV off.", "The lowest orders that were compared lie within 1 meV per magnetic atom of each other, so in this method the crystal would order only below about 10 K, if at all, unless other pairs of spins couple more strongly.", "The magnetic order is undecided, since the lowest states are too close to rank with confidence. One of them has opposed spins and no net moment, and the values are for another.", "No state is clearly lower than this one, of those found from seven collinear starts. The list's distances and energies, per Pd, are from rougher runs with fewer k-points, on the structure relaxed from parallel spins. With the full k-points, and relaxed only where that promised a gain, the best other state lies 0.3 meV per Pd lower. That is so slight that parallel spins are shown by convention. The gap depends on the order: in r²SCAN and on the same k-points, another state, with opposed spins and no net moment, has a gap that is 0.06 eV wider. In the rougher runs, an opposed order at −0.1 meV per Pd has a gap in r²SCAN that is 0.18 eV wider than parallel spins'. The list leaves out further states, from 0.0 up.", "Without a U, the gap in r²SCAN of a compound with moments on an open d shell can be several times too narrow."]}}